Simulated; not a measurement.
{"formula": "FeZn8", "space_group": "Immm", "property": "magnetocrystalline anisotropy and orbital moments", "method": {"name": "r²SCAN with spin–orbit coupling, in the projected form, by second variation, summed by tetrahedra", "program": "dft", "known_error": "On 20 ferromagnetic metals in our tests, given their measured structures and orders, it had the measured easy direction for 16 and the anisotropy constant within a factor of two for 10, but another order can reverse its sign. r²SCAN has no unique form for spins that can tilt. On 60 random magnets with small cells, in the DFT code but with smearing, older PAW data and coarser k-meshes, the spin–orbit part in its multicollinear form, which we trust less, differed from the projected form's by a median of 21%, and had the other sign for 6. In the projected form, second variation came within 10% of self-consistent runs for 56 of the 58 of those that had both."}, "notes": ["These values belong to the calculated collinear order, which may well not be the real one, and another order would have others.", "The anisotropy field is 2K/M, the magnetic hardness is √(K/μ₀M²), and the bound on the energy product is for a coercivity as large as that field.", "An element's sites are numbered as they come in the structure.", "The remaining notes are on the crystal's structure and ground state.", "r²SCAN puts the magnetic metals Cr, Fe and Co too low in energy beside many of their compounds, so one that has been made can seem unstable, most of all where that element is among its competing phases.", "r²SCAN can give a metal moments that are too large, or that the real one lacks, and can choose the wrong order."], "caution": "Some of these results are doubtful; see the notes after them.", "values": {"anisotropy_constant_MJ_per_m3": 0.12, "anisotropy_energy_meV_per_magnetic_atom": 0.097, "easy_axis": "[0.08 0 1]", "hard_axis": "b", "direction_is_clear_of_the_k_point_error": true, "anisotropy_field_T": 1.3, "magnetic_hardness_parameter": 1.68, "bound_on_the_energy_product_kJ_per_m3": 11, "spin_magnetisation_T": 0.24, "orbital_moments_μB": {"spins along [0.08 0 1]": {"Fe": 0.066}, "spins along [1 0 −0.01]": {"Fe": 0.073}}}, "structure": {"cell": {"a": 2.636, "b": 9.138, "c": 10.357}, "sites": [["Fe", "2a", 0, 0, 0], ["Zn", "4g", 0, 0.2839, 0], ["Zn", "4i", 0, 0, 0.3739], ["Zn", "8l", 0, 0.3557, 0.3139]], "relaxed_in": "r²SCAN", "starting_structure": "a calculated one from the Alexandria database"}, "ground_state": {"method": "r²SCAN", "program": "dft", "energy_above_hull_meV_per_atom": 35, "magnetic_order": "ferromagnetic", "kind_of_order_is_decided_in_this_method": false}, "notes_on_the_results": {"notes": ["Spin–orbit coupling is added to the collinear state by second variation. In r²SCAN the spin moments within atomic spheres are Fe 2.74 μB.", "The easiest direction is [0.08 0 1]. Spins along [1 0 −0.01] cost 0.097 meV per magnetic atom more, and along b, the hardest, 0.170. The barrier between the first two is K = 0.124 MJ/m³, to within about 0.011 from the k-points and how they are summed.", "In meV per magnetic atom, the energy along [1 0 −0.01] less that along [0.08 0 1] is made of +0.163 from spin–orbit coupling in second variation with smearing, −0.002 from removing the smearing and −0.065 from the dipolar fields between the atoms (without a sample's shape). Half the change in each element's spin–orbit energy is Fe +0.121, Zn +0.039. That splits what two elements cause together equally between them, and would add up to the first part if second order were exact.", "Orbital moments are means over a site's atoms, projected on orthogonalised (Löwdin) atomic orbitals, in second variation, and positive where parallel to the atom's spin.", "The dipolar part is summed over the spin density of the run without spin–orbit coupling. It leaves out each atom's field on itself, taking an atom to be all the points that lie nearest to it. With touching spheres as the atoms, it would be −0.063 meV per magnetic atom, in place of −0.065.", "In its projected form, r²SCAN sees the spin density only along the direction that is being tested, so a tilt of the spins away from that direction has no exchange field.", "The finest k-mesh has 1,152 points. The directions' energies are summed on it by tetrahedra, which have no smearing but converge more slowly with the k-mesh. The density, the spin and orbital moments and the elements' shares have a Gaussian smearing of 0.1 eV. The PAW data and the cutoff, of 561 eV, are the defaults of the DFT code.", "The anisotropy is for 0 K, and includes the dipolar energy. We haven't tested the orbital moments against measurements. The anisotropy belongs to the distorted crystal, and can be quite different in space group I4/mmm, with which the relaxation began.", "The remaining notes are on the crystal's structure and ground state.", "The crystal's relaxation began in space group I4/mmm with 9 atoms in the primitive cell, and didn't keep that symmetry.", "The magnetic order is undecided, since an order that lay near or below parallel spins in rougher runs has no final run on this structure."]}, "run_times": {"this_property": ["r²SCAN single point (18 atoms, 144 k-points, spin-polarised): 51 s on 8 vCPUs (Intel Xeon).", "NumPy and SciPy, dipolar sum over the spin density: 8 s on 8 vCPUs (Intel Xeon).", "r²SCAN single point with force-theorem magnetic anisotropy, continued from the converged state (18 atoms, 144 k-points, 1,152-point k-mesh for the non-self-consistent bands, spin-polarised): 9.1 min on 8 vCPUs (Intel Xeon).", "Together these used 81 vCPU-minutes."]}}